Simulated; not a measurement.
{"formula": "Dy3CoGaSe7", "space_group": "P6_3", "property": "surface energy and band edges", "of": {"face": "(1 0 -1 1)", "terminations": ["GaSe, with half a plane of Se at 0.26 Å and Se at 0.37 Å beneath it as cut", "half a plane of Se, with Se at 0.14 Å and Co at 0.72 Å beneath it as cut"]}, "method": {"name": "r²SCAN on a slab", "program": "our DFT code"}, "notes": ["The cut isn't flat, but goes round some atoms.", "The cut breaks 7.4 Dy–Se (2.88 to 3.15 Å), 2.8 Co–Se (2.59 to 2.70 Å) and 1.9 Ga–Se (2.38 Å) bonds per nm², for the two new faces together.", "The slab's two sides differ, so its energy and stress are their means, and any pair of numbers is in the order of the terminations.", "The slab is bare and stoichiometric. A learned potential (PET-OMat) chose its cut.", "The remaining notes are on the crystal's structure and ground state.", "Dy is calculated as trivalent, with its 4f electrons held in the core, so their moment and levels are left out. Its PAW file is pslibrary's, regenerated with an added f projector that was set by agreement with VASP.", "r²SCAN can choose the wrong magnetic order, or give one to a crystal that really has none."], "caution": "Some of these results are doubtful; see the notes after them.", "values": {"mean_surface_energy_J_per_m2": null, "ionisation_energy_eV": null, "electron_affinity_eV": null}, "structure": {"cell": {"a": 10.004, "c": 6.445}, "sites": [["Dy", "6c", 0.1577, 0.3764, 0], ["Co", "2a", 0, 0, 0.331], ["Ga", "2b", "1/3", "2/3", 0.4226], ["Se", "2b", "1/3", "2/3", 0.7919], ["Se", "6c", 0.085, 0.5651, 0.2653], ["Se", "6c", 0.1053, 0.2383, 0.5927]], "relaxed_in": "r²SCAN", "starting_structure": "a calculated one from the Materials Project", "slab": {"atoms": 144, "thickness_A": 15.5, "surface_cell": {"a": 11.9, "b": 18.49, "gamma": 79.2}}}, "ground_state": {"method": "r²SCAN", "program": "our DFT code", "energy_above_hull_meV_per_atom": 42, "magnetic_order_without_4f_moments": "antiferromagnetic"}, "notes_on_the_results": {"notes": ["As cut, the slab has an electric field inside, from a polar cut or from charge that passes between its sides, and it wasn't relaxed. Another termination of this face needn't have one. Such a field tilts a slab's levels, and makes its energy depend on its thickness. So its figures are unreliable, and none is given as a value.", "The remaining notes are on the crystal's structure and ground state.", "In its magnetic order, a distortion shifts atoms by up to 0.06 Å, which is averaged out in the structure that is given.", "Without a U, the gap in r²SCAN of a compound with moments on an open d shell can be several times too narrow."], "on_the_method": {"known_error": "None applies, since it gives no value."}}, "run_times": {"this_property": ["The learned potential PET-OMat, first guess at the structure, which DFT may not use (48 atoms): 8 s on 4 vCPUs (AMD EPYC).", "The learned potential PET-OMat, screening and relaxations of candidate slabs, 3 runs (at most 96 atoms): from 2.0 min (1 face) to 5.1 min (8 faces) on 16 vCPUs, summing to 9.5 min.", "Our DFT code, r²SCAN relaxation in a fixed cell, 6 runs (spin-polarised, cell with vacuum): from 6.7 min (48 atoms, 12 k-points, 7 steps) to 28 min (96 atoms, 6 k-points, 8 steps) on 16 vCPUs (Intel Xeon), summing to 91 min.", "Our DFT code, r²SCAN relaxation in a fixed cell, 2 runs (144 atoms, spin-polarised, cell with vacuum): 28 min (4 k-points, 7 steps) and 51 min (8 k-points, 6 steps) on 32 vCPUs (Intel Xeon).", "Our DFT code, r²SCAN single point, 16 runs (spin-polarised): from 92 s (48 atoms, 6 k-points, cell with vacuum) to 33 min (144 atoms, 6 k-points, cell with vacuum) on 16 vCPUs, summing to 2.7 h.", "Our DFT code, r²SCAN single point, 5 runs (144 atoms, spin-polarised, cell with vacuum): from 20 min (15 k-points) to 54 min (24 k-points) on 32 vCPUs (Intel Xeon), summing to 2.9 h.", "Our DFT code, r²SCAN single point with band energies, 4 runs (spin-polarised): from 31 s (48 atoms, 6 k-points, bands at 1 k-point) to 23 min (96 atoms, 15 k-points, bands at 17 k-points, cell with vacuum) on 16 vCPUs (Intel Xeon), summing to 41 min.", "Our DFT code, r²SCAN single point with band energies (144 atoms, 15 k-points, bands at 10 k-points, spin-polarised, cell with vacuum): 41 min on 32 vCPUs (AMD EPYC).", "Our DFT code, HSE06 single point with band energies, 2 runs (48 atoms, 4 k-points, bands at 3 k-points, spin-polarised): 83 min to 4.2 h each on 32 vCPUs (AMD EPYC).", "Our DFT code, PBEsol+U single point, 2 runs (48 atoms, 4 k-points, spin-polarised): 26 to 62 s each on 16 vCPUs (AMD EPYC).", "Our DFT code, PBEsol+U search for the lowest filling of the orbitals (48 atoms, 4 k-points, spin-polarised, light settings): 8.4 min on 16 vCPUs (AMD EPYC).", "Our DFT code, HSE06 single point, 2 runs (48 atoms, 6 k-points, spin-polarised, cell with vacuum): 5.0 to 6.7 h each on 32 vCPUs (Intel Xeon).", "Our DFT code, HSE06 single point, with its SCF unconverged (48 atoms, 6 k-points, spin-polarised, cell with vacuum): 17 min on 32 vCPUs (Intel Xeon).", "Together these used 804 vCPU-hours.", "These runs were for 6 cuts of its faces together."]}}